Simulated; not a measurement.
{"formula": "Ba3CrNp2O9", "space_group": "P-3m1", "property": "a calculation that gave no result", "of": {"calculation": "an absorption spectrum", "settings": {"gap": "HSE06", "wavelength": 589, "thickness": 500}}, "method": {"name": "an absorption spectrum, for the crystal as relaxed in r²SCAN", "program": "dft"}, "notes": ["The remaining notes are on the crystal's structure and ground state.", "A partly filled 5f shell has several states in r²SCAN, and a calculation can end in one that is up to 0.1 eV per atom above the lowest, with another gap and another ranking of the magnetic orders.", "The ground state's moments on neptunium are the spins alone, without the orbital moments that spin–orbit coupling brings. The real moments on neptunium, and their order, may be quite different, or they may vanish.", "With moments on an open 5f shell, the gap in r²SCAN was typically one to two thirds of HSE06's in our tests, both without spin–orbit coupling, which may narrow them.", "With spin–orbit coupling a gap in r²SCAN is usually too narrow, so it needn't be nearer the real one than the gap without.", "r²SCAN can choose the wrong magnetic order, or give one to a crystal that really has none."], "caution": "The crystal's structure or ground state is in some doubt; see the notes after the results.", "structure": {"cell": {"a": 5.983, "c": 7.373}, "sites": [["Ba", "1a", 0, 0, 0], ["Ba", "2d", "1/3", "2/3", 0.3402], ["Cr", "1b", 0, 0, 0.5], ["Np", "2d", "1/3", "2/3", 0.8159], ["O", "3e", 0.5, 0, 0], ["O", "6i", 0.1593, 0.8407, 0.6573]], "relaxed_in": "r²SCAN", "starting_structure": "a calculated one from the Alexandria database"}, "ground_state": {"method": "r²SCAN", "program": "dft", "energy_above_hull_meV_per_atom": 4, "magnetic_order": "ferrimagnetic"}, "notes_on_the_results": {"notes": ["The electrons settled in another state when the spectrum was calculated.", "The remaining notes are on the crystal's structure and ground state.", "Relaxing the crystal in its magnetic order failed or led to another order, so its structure is not its own minimum.", "A distortion to a lower symmetry strains the crystal by up to 0.4% and shifts atoms by up to 0.09 Å, which is averaged out in the structure that is given."]}, "run_times": {"this_calculation": ["r²SCAN single point with independent-particle optics (30 atoms, 80 k-points, 1 k-point for the optics, 128 empty bands, spin-polarised): 6.2 min on 16 vCPUs (Intel Xeon)."]}}